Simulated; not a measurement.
{"formula": "Mn3Pd4Pt", "space_group": "Cmmm", "property": "plasma frequency and Fermi velocity", "method": {"name": "r²SCAN", "program": "The DFT code and BoltzTraP2 26.3.1", "known_error": "In our tests on 28 metals, its plasma frequencies missed the measured ones by 13% in the median and were mostly too high, most of all in the magnets Fe and FeSn, at 1.7 and 2.6 times the measured."}, "notes": ["BoltzTraP2 interpolated the bands from 723 irreducible k-points. The sums over the Fermi surface are at 300 K, without spin–orbit coupling. The plasma frequency is Drude's, unscreened. All electrons are taken to have one mean free path λ, which isn't calculated. Correlations that make electrons heavier are left out.", "These are the figures of the magnetic order that is given, and can change much with that order.", "The remaining notes are on the crystal's structure and ground state.", "r²SCAN can give a metal moments that are too large, or that the real one lacks, and can choose the wrong order.", "r²SCAN's large moments on Mn made several metals' volumes over 5% too large in our tests."], "structure": {"cell": {"a": 7.506, "b": 7.924, "c": 3.998}, "sites": [["Mn", "2a", 0, 0, 0], ["Mn", "4j", 0, 0.2684, 0.5], ["Pd", "4e", 0.25, 0.25, 0], ["Pd", "4h", 0.2308, 0, 0.5], ["Pt", "2b", 0.5, 0, 0]], "relaxed_in": "r²SCAN", "starting_structure": "a calculated one from the Open Quantum Materials Database"}, "values": {"plasma_frequency_eV": 4.43, "rms_fermi_velocity_1e5_m_per_s": 5.44, "resistivity_times_mean_free_path_1e-16_ohm_m2": 15.4, "lowest_plasma_frequency_eV": 4.14, "highest_plasma_frequency_eV": 4.58, "resistivity_times_mean_free_path_along_best_axis_1e-16_ohm_m2": 14.9, "resistivity_times_mean_free_path_along_worst_axis_1e-16_ohm_m2": 16.2, "spin_polarisation_of_current_percent": 19}, "ground_state": {"method": "r²SCAN", "program": "dft", "energy_above_hull_meV_per_atom": 27, "magnetic_order": "ferrimagnetic"}, "notes_on_the_results": {"notes": ["The plasma frequency is 4.58 eV along a, 4.55 along b and 4.14 along c, with a root mean square of 4.43.", "The resistivity times λ is 14.9 × 10⁻¹⁶ Ω m² along a, 15.2 along b and 16.2 along c, with a harmonic mean of 15.4.", "The mean plasma frequency is 3.41 eV for the majority spin and 2.82 eV for the minority spin, which add in squares. In these sums the two spins have 0.20 and 0.18 states per eV and atom, with root-mean-square velocities of 5.80 and 5.01 × 10⁵ m/s. With one relaxation time, the current's spin polarisation is 19%, in favour of the majority spin."]}, "run_times": {"this_property": ["r²SCAN single point with band energies, 6 runs (8 atoms, 800 k-points, spin-polarised): from 17 s (bands at 361 k-points) to 29 s (bands at 320 k-points) on 16 vCPUs (AMD EPYC), summing to 2.4 min.", "BoltzTraP2, band interpolation and Boltzmann transport, 3 runs (8 atoms, 12 bands): from 12 s (112 irreducible k-points) to 20 s (723 irreducible k-points) on 4 vCPUs (Intel Xeon), summing to 46 s.", "Together these used 41 vCPU-minutes."]}}